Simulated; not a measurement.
{"formula": "SrSnO3", "space_group": "R-3", "property": "large polarons", "method": {"name": "r²SCAN, by Fröhlich's model and Feynman's solution of it, from the band masses, the Born charges and the vibrations at Γ", "program": "dft", "known_error": "In our tests on six simple semiconductors and halides, the electrons' coupling lay within 20% of the value that follows from measurements in five (listed by Devreese, arXiv:cond-mat/0004497) and was half of it in CuCl (whose measured phonon we took from memory), and holes, edges of d or f bands and compounds of Pb, Bi or Po weren't tested."}, "notes": ["Spin–orbit coupling is left out. Where an edge is made of the levels of Sn, other than s levels, it can change that carrier's mass severalfold, and the other values change with the mass.", "Masses are in electron masses, at the polar phonons' energy from each band edge, and α is the Fröhlich coupling. The model leaves out short-range forces, which can trap a carrier whatever its α.", "Here k is in the reciprocal vectors of the cell that is given.", "The remaining notes are on the crystal's structure and ground state.", "The gap in r²SCAN is typically 20 to 30% too narrow, by our tests."], "caution": "Some of these results are doubtful; see the notes after them.", "structure": {"cell": {"a": 5.609, "c": 16.193}, "sites": [["Sr", "6c", 0, 0, 0.1337], ["Sn", "6c", 0, 0, 0.3421], ["O", "18f", 0.0144, 0.402, 0.9272]], "relaxed_in": "r²SCAN", "starting_structure": "a calculated one from the Open Quantum Materials Database"}, "values": {"electron_frohlich_coupling": 1.74, "electron_polaron_binding_meV": 108, "electron_polaron_mass_m_e": 0.52, "hole_frohlich_coupling": 4.7, "hole_polaron_binding_meV": 307, "hole_polaron_mass_m_e": null, "mean_longitudinal_polar_phonon_meV": 61}, "ground_state": {"method": "r²SCAN", "program": "dft", "energy_above_hull_meV_per_atom": 64, "magnetic_order": "none"}, "notes_on_the_results": {"notes": ["ε∞ is 3.55 and ε₀ is 10.3, and 1/ε∞ − 1/ε₀, as a mean over directions, is 0.185. The longitudinal polar modes that screen most lie between 25 and 77 meV. One mean stands for them only roughly.", "Electrons, at Γ: the conductivity mass is 0.37, and α uses ⟨√m⟩² = 0.38. Summed over the polar modes, α is 1.74, and with a mean phonon of 61 meV the length √(ħ/2mω) is 12.9 Å. The polaron is bound by 108 meV, and its mass is 0.52.", "Holes, at a point near k = (0.31, −0.28, 0.67): the conductivity mass is 2.4, and α uses ⟨√m⟩² = 2.8. Summed over the polar modes, α is 4.70, and with a mean phonon of 61 meV the length √(ħ/2mω) is 4.8 Å. The polaron is bound by 307 meV, and its mass is 12. With the band's anisotropy, the coupling is taken to add to the polaron's mass as α = 5.56 would in a round band. By direction and band, the masses run from about 1.2 to 5.3 or more, so one mass stands for them only roughly. The polaron's mass counts as no value, since at so strong a coupling it rises steeply with any error in α, and the carrier may trap itself.", "The remaining notes are on the crystal's structure and ground state.", "The crystal lies 64 meV per atom above another structure of this formula, a measured one (COD 9014162) in space group Pnma."]}, "run_times": {"this_property": ["r²SCAN DFPT Γ-point phonons, permittivity and Born charges with their ground state (10 atoms, 4×4×4 k-mesh, further k-points of its own for the field's response): 26 s on 16 vCPUs (Intel Xeon).", "r²SCAN single point with band energies, 2 runs (10 atoms, 4×4×4 k-mesh): 4 s (bands at 1 k-point) and 11 s (bands at 77 k-points) on 4 vCPUs (AMD EPYC).", "r²SCAN single point with band energies (10 atoms, 4×4×4 k-mesh, bands at 393 k-points): 10 s on 16 vCPUs (AMD EPYC).", "Together these used 11 vCPU-minutes."]}}